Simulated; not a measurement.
{"fragment": "CH3CH2CH3", "formula": "C3H8", "face": "PtSi(011)", "about": "Part of a network of reactions for the thermal atomic layer deposition of PtSi on itself. The slab was cut from the crystal at rev-vdW-DF2's lattice (a = 5.657, b = 3.626, c = 5.967 Å), and is 8.2 Å thick, with its lowest 50% of atoms held and Si outermost. In rev-vdW-DF2 it had the lowest surface energy of 37 endings of 9 low-index faces that aren't polar, each in its smallest cell, at chemical potentials midway between those of the film's equilibria with its two neighbouring solids. In rev-vdW-DF2's tests of this slab with Cl, CO and an adatom, a finer k-mesh than the energies' moved an energy of adsorption by up to 0.02 eV (1.4%), and more held layers by 0.11 eV (9.7%), where the percentages are of those energies' mean size.", "method": "Plane-wave PAW DFT. rev-vdW-DF2 made the structures and vibrations, from starts that learned potentials proposed, and r²SCAN+rVV10, optB88-vdW and RPBE are single points on those structures. optB88-vdW is close kin to rev-vdW-DF2, so their agreement shows little, and RPBE has no dispersion, so it binds large fragments too weakly. A star marks what is adsorbed. Each fragment is alone in its cell on a clean face, where a film that grows is crowded and rough. Energies are electronic, with no zero-point energy unless they say so. The slab is Pt48Si48, with its lowest 48 atoms held, in a cell of 1.58 nm² by 25 Å, with a dipole correction. Its k-mesh is 2×2 shifted for structures and 2×2 shifted for energies, which are extrapolated from a Gaussian smearing of 0.2 eV. Each energy had a search for lower electronic states. rev-vdW-DF2's also tested for a magnet, and the other methods have spin only where it found one. Free molecules and solids were relaxed in rev-vdW-DF2 too, in cells and meshes of their own, and each method has one cutoff for them and the slab. Atoms count as bonded within 1.22 times the sum of their covalent radii plus 0.1 Å, and hollows of different stacking aren't told apart. Wavenumbers are with the slab held still, so by the reduced mass the stretch of a bond to one of its atoms is too low, by up to about half where that atom is much the lighter.", "search": "The learned potential PET-MAD relaxed 112 starts, which were made by docking it at random sites. It then tried 64 changes to the lowest. Another learned potential relaxed 144 more starts. DFT relaxed 5 of the proposed structures.", "known_errors": ["Against 9 binding energies of H, O and small molecules on Ru, Rh and Ir, derived from measurements, the mean absolute error was 0.33 eV (29% of the mean size) in rev-vdW-DF2, 0.49 (43%) in r²SCAN+rVV10, 0.33 (29%) in optB88-vdW and 0.29 (25%) in RPBE. In rev-vdW-DF2, all of them were too strong. RPBE's error is mostly that of NH₃ and two alkanes, which it binds too weakly or not at all. In rev-vdW-DF2, 7 differences between them of over 0.2 eV (0.61 on average) were 25% off, and 100% had the right sign. So rev-vdW-DF2 missed our pass mark (0.2 eV and 25%, with differences under 50% off and 85% right in sign). Trends between faces are barely tested. No measured case had a halogen, a precursor or a large ligand, or was on Mo or a compound.", "A random 75 early fragments were searched again, about three times as hard and from another seed. In rev-vdW-DF2 that found a state over 0.1 eV lower (3% of a mean formation energy) in 6 of them, by at most 0.8 eV. The larger ones among them had had about 50 to 65 starts on PET-MAD, where later ones have 112."], "adsorption_energy_eV": {"reaction": "CH3CH2CH3(g) → CH3CH2CH3*", "rev-vdW-DF2": -0.32, "r²SCAN+rVV10": -0.35, "optB88-vdW": -0.4, "RPBE": 0.19, "range": "0.59 eV, 187% of their mean size (0.08 eV without RPBE)", "signs": "differ, but only by RPBE's"}, "formation_energy_eV": {"reaction": "3 CH4(g) → CH3CH2CH3* + 2 H2(g)", "rev-vdW-DF2": 1.02, "r²SCAN+rVV10": 1.16, "optB88-vdW": 0.93, "RPBE": 1.79, "range": "0.86 eV, 70% of their mean size (0.23 eV without RPBE)", "signs": "agree"}, "desorption": {"about": "Whole, by detailed balance with an ideal gas, assuming that every collision sticks with no barrier, on 15 sites a nm². It may react sooner. The adsorbate's atoms vibrate harmonically on a rigid slab, with imaginary modes and those under 50 cm⁻¹ raised to that, which understates the entropy of what is loosely bound.", "°C": [200, 300, 400], "rev-vdW-DF2_zero_point_change_on_adsorbing_eV": 0.01, "free_energy_of_adsorption_at_10_Pa_eV": {"rev-vdW-DF2": [0.75, 0.96, 1.17], "r²SCAN+rVV10": [0.72, 0.93, 1.13], "optB88-vdW": [0.66, 0.87, 1.08]}, "log10_rate_constant_per_s": {"rev-vdW-DF2": [12.1, 12.5, 12.7], "r²SCAN+rVV10": [11.7, 12.2, 12.5], "optB88-vdW": [11.1, 11.7, 12.1], "range": [1.0, 0.8, 0.6]}, "unbound_at_this_structure_or_too_weakly_bound_for_a_rate_in": ["RPBE"]}, "in_rev-vdW-DF2": {"bonded": "no bond to the slab", "bonds_to_the_slab_Å": "none, and the nearest contact is 2.95 Å", "own_bonds_Å": {"C1–C5": 1.53, "C5–C8": 1.52}, "bader_charge_e": -0.04, "bader_charges_e": {"C1": 0.03, "C5": 0.06, "C8": 0.02}, "work_function_eV": {"clean": 5.07, "with_it": 5.01}, "largest_move_of_a_slab_atom_Å": 0.01, "wavenumbers_cm-1": "9 28 39 62 74 98 226 273 364 721 860 878 901 1043 1138 1164 1265 1314 1348 1367 1421 1427 1437 1446 1452 2882 2914 2919 2930 2976 2981 2993 2998", "poses_and_their_eV_above_it_on_the_structures_mesh": [["no bond to the slab", 0.0], ["no bond to the slab", 0.02]], "structure_Å": "C1 0.00 0.00 3.32; H2 -0.02 -0.21 4.40; H3 0.41 1.01 3.17; H4 0.70 -0.72 2.86; C5 -1.39 -0.14 2.70; H6 -1.33 0.11 1.63; H7 -2.07 0.61 3.15; C8 -1.98 -1.54 2.87; H9 -2.09 -1.79 3.94; H10 -2.97 -1.63 2.40; H11 -1.32 -2.30 2.42"}, "run_times": ["a search for a fragment's poses with the learned potential PET-MAD (107 atoms): 467 s on 16 vCPUs (AMD EPYC).", "relaxations with a learned potential, and not DFT (107 atoms): 24 s on one shared H100.", "rev-vdW-DF2 relaxation of a slab, 6 runs (96 to 107 atoms): 43 to 1,223 s each on 16 vCPUs (AMD EPYC, Intel Xeon).", "rev-vdW-DF2 single point on a slab, with a search for lower electronic states, 3 runs (96 to 107 atoms): 25 to 320 s each on 16 vCPUs (AMD EPYC).", "r²SCAN+rVV10 single point on a slab, with a search for lower electronic states, 2 runs (96 to 107 atoms): 137 to 198 s each on 16 vCPUs (AMD EPYC).", "optB88-vdW single point on a slab, with a search for lower electronic states, 2 runs (96 to 107 atoms): 42 to 171 s each on 16 vCPUs (AMD EPYC, Intel Xeon).", "RPBE single point on a slab, with a search for lower electronic states, 2 runs (96 to 107 atoms): 25 to 48 s each on 16 vCPUs (AMD EPYC).", "rev-vdW-DF2 force constants of an adsorbate by finite differences in the DFT code, 2 runs (107 atoms): 756 to 1,091 s each on 16 vCPUs (AMD EPYC)."]}